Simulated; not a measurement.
{"material": "AlN with Sb on 25% of the cation sites, stress-free", "wanted": "its permittivity, stiffness and piezoelectric constants", "series": ["AlN with 12 X on cation sites, in a cell of 48 formula units, stress-free: the element X changes", "AlN with n Sb on cation sites, in a cell of 48 formula units, stress-free: the number n changes"], "method": "Plane-wave PAW DFT in our DFT code, at 0 K, in a neutral periodic cell of 48 formula units, Al36Sb12N48, with a smooth cutoff centred at 570 eV (510 in HSE06). Structures were searched with the learned potential PET-MAD, and relaxed on the forces of r²SCAN+rVV10. The cations are in one fixed quasi-random arrangement. The cell's a and c are relaxed, and it keeps its hexagonal shape. Values in r²SCAN, PBEsol, LDA and HSE06 are each relaxed again in that functional, on its own lattice. Gaps are between the last filled and the first empty level on four k-points that include Γ, after a search for lower electronic states. Optical permittivities and Born charges are by perturbation theory, on k-points that our DFT code refines. The ions' harmonic response, the stiffness and the Berry phases are by finite differences on the k-point (¼, ¼, ¼), and in HSE06 on those four points.", "definitions": "Permittivities are relative and at fixed strain, stiffnesses are at fixed field, and piezoelectric constants are the proper ones. All are those of one domain, with no part from moving walls, hopping defects or a change of phase. Axis 3 is c, from a cation to the anion that it bonds along c, and the tensors are averaged about it. d33f = e33/C33 and e31f = e31 − e33·C13/C33 are a clamped film's, kt² = e33²/(e33² + ε₀·ε33·C33), and the sound speed is the longitudinal one at open circuit. The effective polar frequency is that at which one vibration with all the Born charges' strength would give the ions' part of the permittivity. The shifts are means along axis 3, for a field or a strain along it, and linearity is tested only there. Coordinations are Hoppe's effective ones.", "known_errors": ["Mean errors of r²SCAN+rVV10 against measurements at room temperature, with marks that were set beforehand: undoped wurtzites' stiffness, 5% on 15 values (mark 10%); undoped wurtzites' piezoelectric constants, 17% on 6 values (mark 20%); undoped wurtzites' static permittivity, 8% on 5 values (mark 15%); AlScN's stiffness, 5% on 14 values (mark 10%) and 8% on 6 changes with doping (mark 50%); AlScN's piezoelectric constants e, 10% on 11 values (mark 20%) and 22% on 2 changes with doping (mark 50%); AlScN's piezoelectric constants d, 13% on 7 values (mark 30%); d33 in wurtzite alloys other than AlScN, 57% on 4 values (mark 30%), which misses; their gain in d33, 37% on 6 changes with doping (mark 50%); AlN alloys' coupling, 36% on 7 values (mark 30%) and 65% on 2 changes with doping (mark 50%), which misses; AlN alloys' sound speed, 6% on 5 values (mark 7%) and 20% on 3 changes with doping (mark 50%); AlN alloys' static permittivity, 19% on 8 values (mark 20%); wurtzites' optical permittivity, 12% on 11 values (mark 10%) and 37% on 5 changes with doping (mark 50%), which misses.", "For AlN and its alloys alone, the sizes were off by these amounts: static permittivity −35 to +15% (9 values); constants e −13 to +24% (14 values); constants d −22 to +28% (9 values); coupling −4 to +94% (7 values); stiffness −16 to +14% (19 values); optical permittivity −6 to −3% (3 values).", "Most alloys' measured values are films' or resonators', and laboratories differ by up to about half, so that error may not all be the method's. Strained films, GaN's piezoelectric constants and hosts other than AlN, GaN and ZnO weren't checked against measurements.", "Against denser k-meshes, in three alloys, the semilocal permittivities, stiffnesses and e33 moved by 0.2% at most, and the shears' e by under 2%.", "In 8 polar cells VASP, along our DFT code's patterns of shifts, differed on average by 12.6% in the ions' part of ε33, 1.2% in e33 and 0.3% in C33.", "In 12 nitride alloys, the standard deviation between two or three quasi-random arrangements was 0 to 8% in e33, 1 to 12% in d33f and 0 to 5% in ε33."], "phases": {"wurtzite": {"static_permittivity_33": {"r²SCAN+rVV10": 18.45, "r²SCAN": 18.17, "PBEsol": 20.94, "LDA": 20.39, "HSE06": 17.43}, "static_permittivity_11": {"r²SCAN+rVV10": 19.34, "r²SCAN": 19.16, "PBEsol": 21.86, "LDA": 21.34, "HSE06": 17.91}, "optical_permittivity_33": {"r²SCAN+rVV10": 7.57, "r²SCAN": 7.5, "PBEsol": 8.93, "LDA": 8.74, "HSE06": 6.89}, "optical_permittivity_11": {"r²SCAN+rVV10": 6.95, "r²SCAN": 6.88, "PBEsol": 7.98, "LDA": 7.79, "HSE06": 6.42}, "e33_C_per_m2": {"r²SCAN+rVV10": 0.17, "r²SCAN": 0.13, "PBEsol": 0.17, "LDA": 0.23, "HSE06": 0.27}, "e31_C_per_m2": {"r²SCAN+rVV10": 0.3, "r²SCAN": 0.3, "PBEsol": 0.24, "LDA": 0.21, "HSE06": 0.24}, "e15_C_per_m2": {"r²SCAN+rVV10": -0.19, "r²SCAN": -0.16, "PBEsol": -0.21, "LDA": -0.23, "HSE06": -0.2}, "d33_pm_per_V": {"r²SCAN+rVV10": 0.0, "r²SCAN": -0.2, "PBEsol": 0.1, "LDA": 0.4, "HSE06": 0.5}, "d31_pm_per_V": {"r²SCAN+rVV10": 0.8, "r²SCAN": 0.9, "PBEsol": 0.6, "LDA": 0.4, "HSE06": 0.5}, "d15_pm_per_V": {"r²SCAN+rVV10": -2.2, "r²SCAN": -1.9, "PBEsol": -2.7, "LDA": -2.8, "HSE06": -2.2}, "d33f_pm_per_V": {"r²SCAN+rVV10": 0.57, "r²SCAN": 0.43, "PBEsol": 0.61, "LDA": 0.77, "HSE06": 0.88}, "e31f_C_per_m2": {"r²SCAN+rVV10": 0.24, "r²SCAN": 0.25, "PBEsol": 0.18, "LDA": 0.13, "HSE06": 0.15}, "thickness_coupling_kt2_percent": {"r²SCAN+rVV10": 0.1, "r²SCAN": 0.0, "PBEsol": 0.1, "LDA": 0.1, "HSE06": 0.2}, "C33_GPa": {"r²SCAN+rVV10": 302, "r²SCAN": 299, "PBEsol": 279, "LDA": 293, "HSE06": 306}, "C11_GPa": {"r²SCAN+rVV10": 256, "r²SCAN": 253, "PBEsol": 240, "LDA": 254, "HSE06": 259}, "C12_GPa": {"r²SCAN+rVV10": 111, "r²SCAN": 108, "PBEsol": 108, "LDA": 115, "HSE06": 108}, "C13_GPa": {"r²SCAN+rVV10": 103, "r²SCAN": 101, "PBEsol": 102, "LDA": 107, "HSE06": 102}, "C44_GPa": {"r²SCAN+rVV10": 85, "r²SCAN": 85, "PBEsol": 78, "LDA": 82, "HSE06": 88}, "sound_speed_along_c_km_per_s": {"r²SCAN+rVV10": 8.15, "r²SCAN": 8.14, "PBEsol": 7.86, "LDA": 7.96, "HSE06": 8.2}, "gap_eV": {"r²SCAN+rVV10": 1.07, "r²SCAN": 1.09, "PBEsol": 0.79, "LDA": 0.81, "HSE06": 1.59}, "lattice_constants_A": {"r²SCAN+rVV10": [3.25, 5.17], "r²SCAN": [3.257, 5.177], "PBEsol": [3.254, 5.181], "LDA": [3.229, 5.141], "HSE06": [3.25, 5.159]}, "what_explains_them_in_r²SCAN+rVV10": {"c_over_a": 1.591, "mean_u": 0.3804, "least_and_most_buckling_of_a_column_A": [0.04, 0.88], "volume_per_cation_site_A3": 23.65, "density_g_per_cm3": 4.542, "by_element": {"Al": {"coordination": 4.0, "bond_A": 1.914, "bader_charge_e": 2.49, "born_charge_11_33_e": [2.77, 2.89], "shift_against_N_pm_per_MV_per_cm": 0.34, "shift_against_N_pm_per_percent_of_strain": 0.51}, "Sb": {"coordination": 3.2, "bond_A": 2.131, "bader_charge_e": 1.49, "born_charge_11_33_e": [3.18, 3.37], "shift_against_N_pm_per_MV_per_cm": 0.46, "shift_against_N_pm_per_percent_of_strain": 0.81}, "N": {"coordination": 3.6, "bond_A": 1.939, "bader_charge_e": -2.24, "born_charge_11_33_e": [-2.87, -3.01]}}, "largest_shear_stress_that_the_held_shape_leaves_GPa": 3.3, "effective_polar_frequency_11_33_per_cm": [385, 432], "ions'_part_of_the_permittivity_33": {"linear": 10.88, "between fields of ±1 MV/cm": 10.93}, "with_the_ions_clamped": {"e33_C_per_m2": -0.78, "C33_GPa": 393}, "ions'_part_of_e33_C_per_m2": {"linear": 0.96, "between strains of ±0.5%": 0.97}}}}, "changes": {"from": "AlN, stress-free", "the wurtzite phase's static permittivity along c": {"r²SCAN+rVV10": 9.3, "r²SCAN": 9.0, "PBEsol": 11.15, "LDA": 10.86, "HSE06": 8.28, "methods_agree_on_the_sign": "yes"}, "the wurtzite phase's e33, in C/m²": {"r²SCAN+rVV10": -1.34, "r²SCAN": -1.33, "PBEsol": -1.42, "LDA": -1.41, "HSE06": -1.26, "methods_agree_on_the_sign": "yes"}, "the wurtzite phase's d33 with its plane clamped, in pm/V": {"r²SCAN+rVV10": -3.35, "r²SCAN": -3.38, "PBEsol": -3.87, "LDA": -3.66, "HSE06": -3.14, "methods_agree_on_the_sign": "yes"}, "the wurtzite phase's thickness coupling kt², in %": {"r²SCAN+rVV10": -6.7, "r²SCAN": -6.4, "PBEsol": -7.5, "LDA": -7.8, "HSE06": -6.9, "methods_agree_on_the_sign": "yes"}, "the wurtzite phase's C33, in GPa": {"r²SCAN+rVV10": -82, "r²SCAN": -85, "PBEsol": -75, "LDA": -78, "HSE06": -75, "methods_agree_on_the_sign": "yes"}}, "r²SCAN+rVV10_structure_of_the_wurtzite_phase": {"cell_A": [[9.75, 0.0, 0.0], [0.0, 11.258, 0.0], [0.0, 0.0, 10.34]], "fractional_positions": {"Al": "0.9903 0.0097 0.9993; 0.1526 0.2514 0.0170; 0.9899 0.1646 0.2550; 0.1689 0.4187 0.2435; 0.9803 0.0134 0.5058; 0.1522 0.2558 0.4961; 0.9966 0.1766 0.7496; 0.1518 0.4205 0.7465; 0.0215 0.5050 0.9930; 0.0032 0.6722 0.2511; 0.1483 0.9389 0.2564; 0.9965 0.5044 0.5104; 0.1400 0.7711 0.4907; 0.9838 0.6727 0.7418; 0.1435 0.9215 0.7315; 0.3185 0.1729 0.2363; 0.5131 0.3902 0.2531; 0.5052 0.2388 0.4973; 0.3484 0.4726 0.0148; 0.5232 0.7190 0.9903; 0.5026 0.9286 0.2485; 0.5051 0.7592 0.4891; 0.5110 0.9044 0.7248; 0.8475 0.2477 0.9978; 0.6760 0.1531 0.2583; 0.6802 0.0028 0.5007; 0.8302 0.2507 0.5137; 0.6798 0.1570 0.7436; 0.8358 0.4180 0.7566; 0.6991 0.4864 0.0137; 0.8409 0.7472 0.0028; 0.8400 0.9151 0.2566; 0.6666 0.4979 0.5192; 0.8338 0.7524 0.5078; 0.6628 0.6855 0.7696; 0.8325 0.9168 0.7511", "Sb": "0.1712 0.7541 0.9939; 0.3386 0.9868 0.9786; 0.5021 0.2238 0.9976; 0.3286 0.9910 0.4664; 0.3495 0.1582 0.7680; 0.4918 0.4382 0.7795; 0.3238 0.6953 0.2413; 0.3315 0.5107 0.4758; 0.3216 0.6897 0.7544; 0.6455 0.9825 0.9945; 0.8649 0.4006 0.2658; 0.6591 0.6559 0.2507", "N": "0.9907 0.0079 0.1868; 0.1342 0.2597 0.2040; 0.9862 0.1715 0.4403; 0.1505 0.4184 0.4321; 0.9862 0.0140 0.6891; 0.1299 0.2722 0.6718; 0.0045 0.1690 0.9377; 0.1775 0.4111 0.9347; 0.0607 0.5383 0.1639; 0.1354 0.7857 0.1988; 0.9924 0.6648 0.4365; 0.1277 0.9341 0.4392; 0.9882 0.5087 0.6957; 0.1170 0.7694 0.6654; 0.9949 0.6683 0.9282; 0.1263 0.9209 0.9160; 0.3277 0.0024 0.2655; 0.5157 0.2269 0.2028; 0.3258 0.1823 0.4408; 0.5189 0.4013 0.4455; 0.3311 0.9735 0.6665; 0.5195 0.2109 0.6709; 0.2931 0.1480 0.0553; 0.5391 0.4021 0.9774; 0.3485 0.4359 0.1871; 0.4721 0.7967 0.1467; 0.3235 0.7656 0.4284; 0.5303 0.9205 0.4360; 0.2834 0.5271 0.6682; 0.5041 0.7384 0.6632; 0.4219 0.5938 0.9063; 0.5719 0.8352 0.8752; 0.6782 0.9918 0.2046; 0.8268 0.2301 0.1842; 0.6767 0.1638 0.4412; 0.8278 0.4160 0.4713; 0.6756 0.9955 0.6846; 0.8291 0.2543 0.6963; 0.7023 0.1617 0.9289; 0.8570 0.4117 0.9470; 0.6846 0.4709 0.2005; 0.8408 0.7514 0.1921; 0.6729 0.6620 0.4543; 0.8353 0.9137 0.4426; 0.6746 0.5125 0.7064; 0.8229 0.7552 0.6934; 0.6972 0.6452 0.9632; 0.8380 0.9133 0.9438"}}, "run_times": ["one phase's search with PET-MAD, and its r²SCAN+rVV10 relaxations in our DFT code, 2 runs (96 atoms): 468 to 919 s each on 8 vCPUs (AMD EPYC, Intel Xeon).", "r²SCAN+rVV10 relaxations and responses to fields and strains, for 1 phase, in our DFT code (96 atoms): 1,821 s on 16 vCPUs (AMD EPYC).", "the phases relaxed again in r²SCAN, in our DFT code, with steps from PET-MAD (96 atoms): 122 s on 8 vCPUs (Intel Xeon).", "r²SCAN relaxations and responses to fields and strains, for 1 phase, in our DFT code (96 atoms): 1,782 s on 16 vCPUs (AMD EPYC).", "the phases relaxed again in PBEsol, in our DFT code, with steps from PET-MAD (96 atoms): 50 s on 8 vCPUs (AMD EPYC).", "PBEsol relaxations and responses to fields and strains, for 1 phase, in our DFT code (96 atoms): 600 s on 16 vCPUs (AMD EPYC).", "the phases relaxed again in LDA, in our DFT code, with steps from PET-MAD (96 atoms): 102 s on 8 vCPUs (Intel Xeon).", "LDA relaxations and responses to fields and strains, for 1 phase, in our DFT code (96 atoms): 990 s on 16 vCPUs (AMD EPYC 9755).", "HSE06 relaxations and responses to fields and strains, for 1 phase, in our DFT code (96 atoms): 5,529 s on 16 vCPUs (AMD EPYC 9R45)."]}